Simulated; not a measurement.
{"formula": "Sc6IrSn2", "space_group": "P-62m", "property": "magnetic moments under pressure", "method": {"name": "r²SCAN, from cells of slightly less and more volume with the shape and atoms relaxed, at 0 K", "program": "dft", "known_error": "In our tests of r²SCAN on three strongly magnetic metals, the net moment's fall with pressure was within 12% of the measured one in two of them, but three times too small in YFe₂, and in 29 crystals whose d ln m/d ln V was 1 or more, another meta-GGA found no magnetic order in half, and typically differed by a factor of two in the rest."}, "notes": ["The values leave out spin–orbit coupling."], "caution": "Some of these results are doubtful; see the notes after them.", "structure": {"cell": {"a": 7.821, "c": 3.836}, "sites": [["Sc", "3f", 0.392, 0, 0], ["Sc", "3g", 0.7588, 0, 0.5], ["Ir", "1a", 0, 0, 0], ["Sn", "2d", "1/3", "2/3", 0.5]], "relaxed_in": "r²SCAN", "starting_structure": "a calculated one from the Alexandria database"}, "values": {"log_moment_slope_with_log_volume": -1.5, "hydrostatic_bulk_modulus_GPa": 79.5}, "ground_state": {"method": "r²SCAN", "program": "dft", "energy_above_hull_meV_per_atom": 37, "magnetic_order": "ferromagnetic"}, "notes_on_the_results": {"notes": ["With 2% less and more volume (steps of 0.02 in ln V), and the shape and atoms relaxed, in the same magnetic order, the pressure changes by +1.63 and −1.55 GPa, which is a bulk modulus of 79.5 GPa. Each 1% of volume changes a by 0.12% and c by 0.75%.", "The integral of the spin density's size, which is 0.32 μB per atom, changes by +2.97% when squeezed and by −3.02% when stretched, so d ln m/d ln V is −1.50. The net moment changes by +0.100 and −0.103 μB per formula unit.", "Its elastic constants didn't settle whether the structure is mechanically stable, and these results are for it with its symmetry kept.", "The remaining notes are on the crystal's structure and ground state.", "DFT often gives a metal weak moments that the real one lacks, so this one's may not be real."]}, "run_times": {"this_property": ["r²SCAN relaxation in a fixed cell, 7 runs (9 atoms, 637 k-points, spin-polarised): from 25 s (1 step) to 62 s (4 steps) on 16 vCPUs (AMD EPYC), summing to 4.3 min."]}}